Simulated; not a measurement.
{"material": "amorphous La₃₉Hf₃₂Al₂₉ oxide", "nominal_atomic_percent": {"Al": 10.9, "Hf": 12.03, "La": 14.66, "O": 62.41}, "how_its_cells_were_made": "The learned potential PET-MAD-S 1.6 cooled 6 melts of about 102 atoms (starting temperature 4300 to 4500 K) at 95 to 99 K/ps, with its pressure corrected to DFT's, to 45% of their starting temperature, and then to 300 K in a few ps. VASP, in r²SCAN+rVV10 without spin, then relaxed each glass's atoms and volume at 0 K. Springs kept the hot anions from pairing. So fast a quench leaves more disorder than a real glass has, and the composition may really crystallise or unmix.", "cell": "Number 4 of 6. One cell's values scatter about the glass's.", "atoms_in_the_cell": {"Al": 11, "Hf": 12, "La": 15, "O": 63}, "structure": {"method": "A learned potential's quench, last relaxed in r²SCAN+rVV10 by our DFT code.", "cubic_cell_side_angstrom": 11.114, "positions_angstrom": {"Al": [[3.07, 9.56, 9.79], [9.32, 3.76, 4.01], [5.88, 1.88, 8.56], [8.06, 1.76, 2.07], [4.12, 2.65, 6.44], [1.09, 3.86, 10.39], [4.28, 3.28, 10.99], [9.86, 1.54, 10.61], [7.3, 6.11, 3.2], [2.05, 7.11, 10.58], [2.02, 5.21, 1.9]], "Hf": [[2.06, 5.22, 7.76], [7.64, 7.88, 0.0], [0.06, 9.58, 10.33], [4.85, 6.88, 0.89], [10.71, 10.93, 5.94], [1.86, 8.51, 7.08], [8.78, 8.14, 5.22], [0.31, 6.35, 5.02], [4.55, 10.45, 6.55], [1.67, 3.42, 4.34], [2.47, 0.33, 4.36], [6.81, 4.44, 6.33]], "La": [[7.31, 1.14, 5.26], [9.73, 10.33, 2.56], [9.55, 2.95, 7.61], [8.24, 10.27, 8.38], [9.59, 6.74, 8.26], [5.48, 9.42, 3.4], [7.3, 4.42, 10.61], [5.44, 7.61, 8.31], [5.24, 3.32, 2.85], [5.95, 11.07, 0.27], [4.09, 6.42, 5.06], [10.18, 6.39, 1.52], [2.18, 0.96, 0.84], [1.89, 1.59, 8.32], [1.78, 8.45, 2.66]], "O": [[6.86, 2.63, 7.35], [1.86, 7.81, 5.12], [1.69, 10.8, 9.7], [10.46, 7.91, 3.88], [4.57, 0.3, 4.77], [9.06, 0.8, 6.74], [0.75, 4.57, 0.89], [8.97, 0.88, 0.88], [8.08, 4.95, 7.92], [3.12, 10.33, 2.84], [6.22, 5.18, 4.2], [9.48, 8.6, 9.75], [8.96, 8.52, 1.39], [2.03, 5.03, 5.6], [2.34, 10.47, 6.23], [3.18, 6.9, 7.46], [8.83, 5.19, 3.11], [1.05, 6.11, 3.07], [0.45, 10.31, 1.09], [4.76, 4.72, 0.79], [8.87, 6.2, 10.67], [8.93, 2.81, 9.83], [6.49, 10.64, 6.69], [1.51, 8.38, 9.25], [4.42, 1.97, 1.09], [3.7, 7.95, 10.45], [2.78, 6.5, 1.05], [4.42, 1.3, 7.6], [6.1, 6.59, 10.27], [0.55, 10.66, 4.16], [0.69, 7.82, 0.44], [0.39, 1.52, 6.61], [3.73, 9.46, 8.16], [5.38, 3.11, 5.36], [7.33, 7.72, 3.99], [5.6, 5.93, 6.77], [10.94, 4.15, 4.56], [6.7, 0.65, 9.41], [0.62, 6.63, 7.13], [4.73, 8.67, 5.62], [1.74, 1.79, 3.13], [6.79, 9.12, 9.8], [5.46, 3.09, 9.74], [1.79, 5.58, 9.77], [9.01, 10.16, 4.87], [0.62, 3.77, 8.53], [9.14, 2.12, 3.39], [3.38, 3.75, 7.57], [3.84, 10.62, 10.96], [4.27, 7.48, 2.88], [7.15, 3.11, 1.53], [10.12, 0.1, 9.62], [9.55, 6.36, 5.78], [2.68, 2.99, 10.4], [8.07, 8.17, 7.12], [6.86, 6.33, 1.53], [2.74, 2.17, 5.48], [2.98, 4.28, 3.06], [0.36, 2.19, 10.75], [6.98, 0.48, 2.76], [8.38, 3.51, 5.44], [5.97, 8.73, 1.14], [11.0, 9.32, 7.03]]}}, "density": {"method": "The volume that VASP's r²SCAN+rVV10 gave after the learned potential's quench.", "known_error": "It was 4% from the measured density (root mean square) in 45 oxide glasses and dense films.", "g_per_cm3": 6.69}, "thermal_conductivity": {"method": "Calculated by the harmonic theory of Allen and Feldman, in r²SCAN+rVV10 without spin, by our plane-wave PAW DFT code. That relaxed the cell's atoms again at its volume, to 0.003 eV/Å, and found its force constants by perturbation theory, at 500 eV and Γ. They were interpolated to 4×4×4 wavevectors, with the long-ranged forces of the Born charges. A mode's diffusivity sums its couplings to the others by the heat flux, and we gave that sum's delta function a Gaussian's standard deviation of 1.1 meV, which is four spacings of the lower half of the modes. The modes have Bose–Einstein statistics, and the structure is frozen at every temperature. Anharmonicity, the long free paths of sound waves, any electrons' heat and a film's interfaces are left out.", "known_error": "It usually reads low, and it failed its check on films. For about 55 bulk oxide glasses at room temperature, it gave a median 0.8 of the measured value, and 0.65 to 1.1 for eight in ten. About a quarter of those were measured as diffusivities, which we multiplied by our own heat capacities. For 19 oxide and nitride films the median was 0.8 too, but that range was 0.5 to 1.6, and it predicted the changes between one laboratory's films no better than assuming none. In–Zn and In–Ga–Zn oxides read 0.45 to 0.75, and no oxide of Hf or Zr could be checked. Other temperatures are nearly unchecked, and the cold values can be much lower still, as Si₃N₄'s was at 100 K.", "at_300_k_w_per_m_k": 0.778, "along_x_y_and_z_at_300_k_w_per_m_k": [0.775, 0.768, 0.793], "by_temperature_w_per_m_k": {"100 K": 0.395, "150 K": 0.543, "200 K": 0.65, "250 K": 0.726, "300 K": 0.778, "400 K": 0.844, "500 K": 0.88, "600 K": 0.901}}, "dielectric_response": {"method": "Perturbation theory in r²SCAN+rVV10 by our DFT code, on a shifted 2×2×2 mesh, with the ions' part from the harmonic modes at Γ. One soft mode can dominate that part in a cell.", "known_error": "These weren't themselves checked against measurements. In 356 oxide cells both constants were a median 2% above those of a method in VASP, whose static constant erred by about 25% against measured oxides. That one was 1.6 to 1.8 times too high for five of nine films with much La or Zr, and only 0.4 to 0.6 of the four highest measured constants, those of Nb₂O₅, SrTa₂O₆, LaLuO₃ and a bismuth borate.", "electronic_dielectric_constant": 3.92, "static_dielectric_constant": 17.5, "mean_born_charges_e": {"Al": 2.8, "Hf": 4.62, "La": 4.12, "O": -2.35}}, "run_times": ["r²SCAN+rVV10 relaxation, perturbation theory with a field and Allen–Feldman sums in our DFT code (101 atoms): 630 s on 16 vCPUs (AMD EPYC)."]}